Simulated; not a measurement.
{"formula": "SrPtO3", "space_group": "P6_3mc", "property": "effective masses", "method": {"name": "r²SCAN without spin–orbit coupling or phonons, as the bare bands' conductivity masses, averaged over each edge's carriers at 300 K", "program": "The DFT code and BoltzTraP2 26.3.1", "known_error": "We have no test on the edges of a gap that may lie between d levels, whose masses depend strongly on the functional."}, "notes": ["A carrier's mass is the harmonic mean over directions.", "The distance to the next band is the least at one k-point, among the states within 0.1 eV of the edge.", "Spin–orbit coupling on its heavy atoms can change the masses markedly.", "Coordinates of k are in the reciprocal axes of the conventional cell.", "The remaining notes are on the crystal's structure and ground state.", "In our tests on compounds of Rh, Ir, Pd, Pt or Au with oxygen or a halogen, the gap in r²SCAN was typically 30 to 50% narrower than HSE06's, which may itself be too wide.", "With spin–orbit coupling a gap in r²SCAN is usually too narrow, so it needn't be nearer the real one than the gap without."], "structure": {"cell": {"a": 5.498, "c": 5.543}, "sites": [["Sr", "2b", "1/3", "2/3", 0], ["Pt", "2a", 0, 0, 0.0983], ["O", "6c", 0.1552, 0.8448, 0.346]], "relaxed_in": "r²SCAN", "starting_structure": "a calculated one from the Alexandria database"}, "values": {"electron_mass_mₑ": 2.7, "electron_masses_by_direction_mₑ": {"in the ab plane": 5.0, "along c": 1.4}, "electron_density_of_states_mass_mₑ": 8.7, "effective_density_of_conduction_states_at_300_K_per_cm3": 6.5e+20, "conduction_bottom_at": "near k = (0.5, 0, 0.44)", "distance_to_the_next_conduction_band_eV": 0.0, "hole_mass_mₑ": 2.4, "hole_masses_by_direction_mₑ": {"in the ab plane": 4.3, "along c": 1.2}, "hole_density_of_states_mass_mₑ": 5.2, "effective_density_of_valence_states_at_300_K_per_cm3": 3e+20, "valence_top_at": "M", "distance_to_the_next_valence_band_eV": 0.11}, "ground_state": {"method": "r²SCAN", "program": "dft", "energy_above_hull_meV_per_atom": 67, "magnetic_order": "none"}, "notes_on_the_results": {"notes": ["The remaining notes are on the crystal's structure and ground state.", "The crystal lies 67 meV per atom above another structure of this formula, one built by analogy with a form of CaPtO₃, in space group Cmcm."]}, "run_times": {"this_property": ["r²SCAN single point with band energies, 2 runs (10 atoms, 100 k-points): 6 s (bands at 1 k-point) and 13 s (bands at 50 k-points) on 4 vCPUs (AMD EPYC).", "r²SCAN single point with band energies, 4 runs (10 atoms, 100 k-points): from 8 s (bands at 167 k-points) to 13 s (bands at 320 k-points) on 16 vCPUs (AMD EPYC), summing to 41 s.", "BoltzTraP2, band interpolation and Boltzmann transport (10 atoms, 6 bands, 415 irreducible k-points): 9 s on 4 vCPUs (AMD EPYC).", "Together these used 13 vCPU-minutes."]}}